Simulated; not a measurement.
{"formula": "ZrPd", "space_group": "Cmcm", "property": "relaxed structure and ground state", "method": {"name": "vdW-DF2", "program": "VASP 6.6.1", "in_general": "The crystal is relaxed with density functional theory in VASP, a plane-wave PAW code, using vdW-DF2, a nonlocal van der Waals functional, with spin. DFT starts from a learned potential's guess (PET-MAD or PET-OMat) where that lies near the starting structure, and from the starting structure too where the guess goes far. A few collinear magnetic orders are tried wherever a moment survives, and the relaxation keeps the starting symmetry unless such an order lowers it. All this is at 0 K, for perfectly ordered crystals, without zero-point energy, spin–orbit coupling or a Hubbard U. VASP gives the energies, forces and stresses, and our own optimiser moves the atoms and the cell, with the stress corrected for the finite cutoff."}, "values": {"volume_Å3_per_atom": 20.66, "density_g_per_cm3": 7.94, "formation_energy_eV_per_atom": -0.645, "band_gap_eV": 0.0, "magnetic_order": "none"}, "structure": {"cell": {"a": 3.496, "b": 10.638, "c": 4.445}, "sites": [["Zr", "4c", 0, 0.1411, 0.25], ["Pd", "4c", 0, 0.4082, 0.25]], "relaxed_in": "vdW-DF2", "starting_structure": "a calculated one from the Materials Project", "before_relaxation": {"space_group": "Cmcm", "cell": {"a": 3.377, "b": 10.417, "c": 4.333}, "sites": [["Zr", "4c", 0, 0.1408, 0.25], ["Pd", "4c", 0, 0.4108, 0.25]]}}, "notes_on_the_results": {"notes": ["Relaxed ZrPd: space group Cmcm, 4 atoms in the primitive cell, 20.66 Å³ per atom, 7.94 g/cm³", "Neighbours: Zr has 7 Pd (1 at 2.84, 4 at 2.88 and 2 at 3.03 Å) and 8 Zr (2 at 3.50, 4 at 3.66 and 2 at 3.73 Å). Pd has 7 Zr (1 at 2.84, 4 at 2.88 and 2 at 3.03 Å) and 2 Pd at 2.96 Å.", "Formation energy: −0.645 eV per atom, from hcp Zr (space group P6_3/mmc) and fcc Pd (space group Fm-3m, ferromagnetic in vdW-DF2, unlike the real metal).", "Magnetism: no moments. No lower state came from starting with parallel spins.", "Band gap (vdW-DF2): none, so it is a metal. The density of states at the Fermi level, averaged over about 0.1 eV, is 0.71 per eV per atom."]}, "run_times": {"this_calculation": ["VASP, vdW-DF2 single point, 3 runs (4 atoms, light settings): from 34 s (72 k-points, spin-polarised) to 75 s (270 k-points, spin-polarised) on 16 vCPUs, summing to 2.5 min.", "The learned potential PET-OMat, finite-difference Hessian to precondition DFT's relaxation, 2 runs (4 atoms): 7 to 10 s each on 4 vCPUs (Intel Xeon).", "VASP, vdW-DF2 relaxation, 2 runs (4 atoms): 4.4 min (240 k-points, 8 steps) and 8.0 min (1,344 k-points, 5 steps) on 16 vCPUs (Intel Xeon).", "VASP, vdW-DF2 single point with band energies (4 atoms, 540 k-points, bands at 238 k-points): 2.2 min on 16 vCPUs (AMD EPYC).", "Together these used 4.6 vCPU-hours."]}}